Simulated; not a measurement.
{"formula": "K3NaP2O6F2", "space_group": "P-3m1", "property": "orbital make-up of the electronic states", "method": {"name": "r²SCAN, with Löwdin's projections of the states", "program": "our DFT code", "known_error": "In our tests on 61 crystals, our DFT code and VASP agreed within 0.05 eV on a centre and 1 point on a share nine times in ten, but another choice of orbitals often changes a share by 10 to 60% of itself, and typically moves a centre by 0.1 eV, or by 0.3 for an early metal's d and 0.7 for a metal's p."}, "notes": ["Our DFT code projects the states on free atoms' orbitals, made orthogonal by Löwdin's method, and our own script averages over energy, so counts and shares are approximate.", "A shell's centre is the mean energy of the middle 80% of its filled states, over all its element's atoms, and its marks are the means around their 10% and 90% points. Its count includes its share of the bonds, so a formally empty shell has one too.", "What a shell has below the lowest energy that is counted, as in the 2s bands of N, O and F, is left out, so its count can be short.", "Energies are from the valence-band top, and states are counted down to −12 eV, or −17 for K 3p. A shell may have gaps between its marks, so its centre is a mean and needn't be a level. Weight in a distant band can pull a mark far out, and the centre too.", "The shares of the highest filled and the lowest empty state are means over any states that are degenerate with them. Those within 0.3 eV can differ, since a flatter band nearby can outweigh that state.", "The remaining notes are on the crystal's structure and ground state.", "The gap in r²SCAN is typically 20 to 30% too narrow, by our tests."], "caution": "Some of these results are doubtful; see the notes after them.", "structure": {"cell": {"a": 5.73, "c": 7.351}, "sites": [["K", "1a", 0, 0, 0], ["K", "2d", "1/3", "2/3", 0.3317], ["Na", "1b", 0, 0, 0.5], ["P", "2d", "1/3", "2/3", 0.7554], ["O", "6i", 0.1857, 0.8143, 0.7062], ["F", "2d", "1/3", "2/3", 0.9771]], "relaxed_in": "r²SCAN", "starting_structure": "a measured one from the Crystallography Open Database"}, "values": {"filled_shells": {"K 3p": {"electrons_per_atom": 6.0, "centre_eV": -11.46, "lower_mark_eV": -11.6, "upper_mark_eV": -11.3}, "P 3p": {"electrons_per_atom": 1.1, "centre_eV": -4.64, "lower_mark_eV": -7.4, "upper_mark_eV": -2.3}, "O 2p": {"electrons_per_atom": 5.1, "centre_eV": -2.24, "lower_mark_eV": -5.1, "upper_mark_eV": -0.5}, "F 2p": {"electrons_per_atom": 5.6, "centre_eV": -5.53, "lower_mark_eV": -8.3, "upper_mark_eV": -3.1}}, "shares_within_0.3_eV_of_the_valence_band_top_percent": {"O 2p": 99, "the rest": 1}, "shares_within_0.3_eV_of_the_conduction_band_bottom_percent": {"O 2p": 2, "P 3p": 1, "the rest": 97}, "shares_of_the_highest_filled_state_percent": {"O 2p": 99, "the rest": 1}, "shares_of_the_lowest_empty_state_percent": {"O 2p": 1, "the rest": 99}}, "ground_state": {"method": "r²SCAN", "program": "our DFT code", "energy_above_hull_meV_per_atom": 0, "magnetic_order": "none"}, "notes_on_the_results": {"notes": ["The highest energy at which K 3p holds most of the states is −11.26 eV, and the next band begins 2.75 eV above that.", "The rest of the states lies in shells that aren't named, such as most elements' outer s, or in no orbital, as between the atoms. At the conduction-band bottom it is so large that the named shells are a poor description. Most metals' empty p shells aren't projected on, so their neighbours' counts and shares take in part of that weight."]}, "run_times": {"this_property": ["Our DFT code, r²SCAN single point with density of states (14 atoms, 100 k-points, 968-point k-mesh for the density of states): 11 s on 16 vCPUs (AMD EPYC)."]}}